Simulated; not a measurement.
{"formula": "Fr2V3O8", "space_group": "P4bm", "property": "magnetic ground state among collinear orders", "method": {"name": "r²SCAN+U (U = 1 eV on V)", "program": "dft", "known_error": "On oxides and halides with a U in our tests, it told rightly whether a magnet has a net moment or is an antiferromagnet in 158 of 184, missed measured ordered moments by 0.3 μB on average, and gave an order to 10 of 11 that really have none."}, "notes": ["The moments are spins alone, and a site's is that within a sphere whose radius is about 0.4 of its atom's shortest bond.", "A label such as V1 counts that element's sites, in the structure's order.", "The values with spin–orbit coupling rest on a further run, with no atom moved and the spins started along c. All the others leave it out.", "Nearly all the compounds of Fr from which the hull is built are copies of like elements' compounds, so a missing competing phase is likelier than usual.", "A U can give moments to a compound with one d electron that really has none, as it does the metal SrVO₃, and VO₂, whose ions really pair."], "caution": "Some of these results are doubtful; see the notes after them.", "values": {"magnetic_order": "ferromagnetic", "kind_of_order_is_decided_in_this_method": false, "net_moment_μB_per_formula_unit": 1.0, "magnetisation_T": 0.046, "site_moments_μB": {"V1": 0.67, "V2": 0.04, "O1": -0.1}, "with_spin_orbit": {"sizes_of_spin_moments_μB": {"V": {"from": 0.04, "to": 0.67}}, "net_spin_moment_μB_per_formula_unit": 1.0}, "without_it_on_the_same_k_points": {"sizes_of_spin_moments_μB": {"V": {"from": 0.04, "to": 0.67}}, "net_spin_moment_μB_per_formula_unit": 1.0}, "list_of_orders": [{"order": "parallel spins", "energy_meV_per_magnetic_atom": 0}, {"order": "spins opposed in all of the V1–V1 pairs at 6.29 Å and none at 6.31 Å", "energy_meV_per_magnetic_atom": 0.0}, {"order": "spins opposed in none of the V1–V1 pairs at 6.29 Å and half at 6.31 Å", "energy_meV_per_magnetic_atom": 0.2}, {"order": "spins opposed in all of the V1–V1 pairs at 6.29 Å and half at 6.31 Å", "energy_meV_per_magnetic_atom": 0.2}]}, "structure": {"cell": {"a": 8.926, "c": 6.294}, "sites": [["Fr", "4c", 0.1719, 0.6719, 0], ["V", "2a", 0, 0, 0.477], ["V", "4c", 0.3668, 0.8668, 0.4783], ["O", "2a", 0, 0, 0.7317], ["O", "2b", 0.5, 0, 0.3743], ["O", "4c", 0.3713, 0.8713, 0.7372], ["O", "8d", 0.0837, 0.1932, 0.3836]], "relaxed_in": "r²SCAN+U (U = 1 eV on V)", "starting_structure": "a guess, made by putting other elements into another crystal's structure, with its cell estimated from like compounds, by learned potentials and a fit to DFT's volumes"}, "ground_state": {"method": "r²SCAN+U", "program": "dft", "energy_above_hull_meV_per_atom": 0}, "notes_on_the_results": {"notes": ["By their coarse meshes of k-points, the list's energies can be several meV off.", "The lowest orders that were compared lie within 1 meV per magnetic atom of each other, so in this method the crystal would order only below about 10 K, if at all, unless other pairs of spins couple more strongly.", "The magnetic order is undecided, since the lowest states are too close to rank with confidence. One of them has opposed spins and no net moment, and the values are for another.", "This is the lowest state found from seven collinear starts. The list's distances and energies, per magnetic atom, are from rougher runs with fewer k-points, on the structure relaxed from parallel spins. With the full k-points, and relaxed only where that promised a gain, the best other state lies within 0.1 meV per magnetic atom of it. In the rougher runs, an opposed order at +0.4 meV per magnetic atom has a gap in r²SCAN+U that is 0.13 eV wider than parallel spins'. The list leaves out further states, from +0.4 up. The atoms that count as magnetic here are 1/3 of the V.", "The electrons with a U may settle in several states, and this is the lowest that a search found in this cell."]}}